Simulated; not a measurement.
{"material": "amorphous B₄₈N₄₄H₈ at 2.924 g/cm³", "nominal_atomic_percent": {"B": 48.0, "H": 8.0, "N": 44.0}, "how_its_cells_were_made": "Learned potentials (NEPs) cooled 6 melts of about 105 atoms (starting temperature 4000 K) at 8.8 to 560 K/ps, at the stated density. Of several coolings of each, the amorphous one of lowest energy was annealed by the learned potential PET-MAD. The amorphous ones were 5 from NEP89. VASP, in r²SCAN+rVV10 without spin, then relaxed each glass's atoms at 0 K. Springs hindered gas molecules from forming while it was hot. The density is an input. So fast a quench leaves far more dangling bonds than a real film has, and the composition may really crystallise or unmix.", "remarks": ["Some of these results are doubtful; see the notes after them."], "cells": 5, "density": {"method": "It's an input.", "g_per_cm3": 2.92}, "pressure": {"method": "The static pressure at that density, in r²SCAN+rVV10 by our DFT code.", "known_error": "It was within 1.5 GPa of VASP's in 19 films. It depends on the quench, and isn't a prediction of a deposited film's stress.", "gpa": 8.8}, "thermal_conductivity": {"method": "Calculated by the harmonic theory of Allen and Feldman, in r²SCAN+rVV10 without spin, by our plane-wave PAW DFT code. That relaxed each cell's atoms again at its volume, to 0.003 eV/Å, and found its force constants by perturbation theory, at 500 eV and the k-point (¼, ¼, ¼). They were interpolated to 4×4×4 wavevectors, with the long-ranged forces of the Born charges. A mode's diffusivity sums its couplings to the others by the heat flux, and we gave that sum's delta function a Gaussian's standard deviation of 2.5 to 2.6 meV, which is four spacings of the lower half of the modes. The modes have Bose–Einstein statistics, and the structure is frozen at every temperature. Anharmonicity, the long free paths of sound waves, any electrons' heat and a film's interfaces are left out.", "known_error": "It failed its check, and can read far too low. For 17 films of silicon nitride, silicon and carbon at room temperature, it gave a median 0.7 of the measured value, and 0.4 to 1.0 for eight in ten. It told them apart no better than one constant does. Hydrogenated silicon came out at a third of the measured value, and a bulk diamond-like carbon at under a tenth. Three carbon films read 0.8 to 1.5 at room temperature, and 0.4 to 0.9 at 100 K.", "numerical_tests": "In tests on ten networks' cells, more k-points moved the value at 300 K by 1% or less, and the Born charges' forces by up to 3%. Twice the atoms raised silicon's by 11%. VASP's force constants, with our own sum, agreed within about 1% in one cell.", "cautions": ["Some of these results are doubtful; see the notes after them."], "at_300_k_w_per_m_k": 2.03, "its_standard_error_over_the_cells": 0.02, "by_cell_at_300_k_w_per_m_k": {"1": 2.1, "2": 1.96, "3": 2.06, "4": 2.0, "5": 2.03}, "thermal_diffusivity_at_300_k_mm2_per_s": 0.85, "by_temperature_w_per_m_k": {"100 K": 0.463, "150 K": 0.882, "200 K": 1.31, "250 K": 1.7, "300 K": 2.03, "400 K": 2.52, "500 K": 2.85, "600 K": 3.07}, "notes_on_the_results": {"cautions": ["In cell 3, the Bragg reflections are near or over our limit for a glass, so there may be some crystalline order.", "In cells 1, 2, 4 and 5, halving or doubling the Gaussian changes the value at 300 K by 10 to 13%.", "In every cell, halving or doubling the Gaussian changes the value at 100 K by 33 to 40%."]}}, "minimum_thermal_conductivity": {"method": "Cahill and Pohl's formula, for comparison, with the speeds of sound from Voigt's averages of VASP's r²SCAN+rVV10 elastic constants. For those a learned potential proposed how the ions follow a strain.", "known_error": "For 17 films, the value at 300 K was a median 0.75 of the measured one, and 0.55 to 1.5 for eight in ten. It told them apart no better than one constant does.", "longitudinal_and_transverse_speeds_km_per_s": [13.4, 8.06], "at_300_k_w_per_m_k": 1.9, "at_high_temperature_w_per_m_k": 4.7}, "thermodynamics": {"method": "Our harmonic sums over the same r²SCAN+rVV10 modes of our DFT code, at constant volume.", "known_error": "They weren't checked against measurements. They leave out anharmonicity, expansion, the glass transition and the configurational entropy.", "heat_capacity_j_per_g_k": {"100 K": 0.0967, "150 K": 0.248, "200 K": 0.435, "250 K": 0.629, "300 K": 0.816, "400 K": 1.13, "500 K": 1.37, "600 K": 1.54}, "vibrational_entropy_at_300_k_j_per_k_and_mole_of_atoms": 5.09, "zero_point_energy_mev_per_atom": 162.0}, "vibrations": {"method": "Our sums over the same harmonic r²SCAN+rVV10 modes and Allen–Feldman diffusivities of our DFT code, with the cells pooled. A participation ratio is 1 where all atoms share a mode's energy equally.", "known_error": "They weren't checked against measurements. In four cells of various glasses, VASP's wavenumbers agreed within about 5 cm⁻¹ (root mean square). So small a cell describes the lowest band poorly, and overstates a localised mode's participation ratio.", "columns": ["per cent of the modes", "their mean diffusivity in mm²/s", "per cent of the conductivity at 300 K", "their mean participation ratio at Γ", "per cent of the infrared intensity at Γ, by the Born charges of every cell"], "by_wavenumber_per_cm": {"0 to 200": [1.5, 3.363, 15.1, 0.18, 0.4], "200 to 400": [10.5, 1.042, 28.9, 0.39, 2.2], "400 to 600": [17.6, 0.828, 28.8, 0.49, 4.1], "600 to 800": [19.7, 0.684, 18.2, 0.49, 9.4], "800 to 1000": [17.2, 0.434, 6.2, 0.38, 18.1], "1000 to 1200": [16.2, 0.279, 2.1, 0.33, 30.5], "1200 to 1400": [10.8, 0.194, 0.5, 0.21, 19.1], "1400 to 1600": [3.7, 0.139, 0.1, 0.08, 9.9], "1600 to 1800": [0.2, 0.0, 0.0, 0.01, 0.1], "1800 to 2000": [0.1, 0.002, 0.0, 0.01, 0.2], "2000 to 2200": [0.1, 0.0, 0.0, 0.01, 0.0], "2200 to 2400": [0.1, 0.004, 0.0, 0.01, 0.2], "2400 to 2600": [0.5, 0.004, 0.0, 0.01, 1.5], "2600 to 2800": [0.2, 0.001, 0.0, 0.01, 0.3], "2800 to 3000": [0.3, 0.003, 0.0, 0.01, 0.9], "3000 to 3200": [0.2, 0.002, 0.0, 0.01, 0.7], "3200 to 3400": [0.8, 0.001, 0.0, 0.01, 1.5], "3400 to 3600": [0.6, 0.0, 0.0, 0.01, 0.7]}}, "dielectric_response": {"method": "Perturbation theory in r²SCAN+rVV10 by our DFT code, on a shifted 2×2×2 mesh, with the ions' part from the harmonic modes at Γ. One soft mode can dominate that part in a cell, so these are medians over every cell.", "known_error": "These weren't checked against measurements, and defect levels in a quenched cell's gap can inflate them. In 16 cells the electronic constant was a median 7% above that of a method in VASP, and the static one 11%.", "electronic_dielectric_constant": 5.13, "static_dielectric_constant": 8.74, "mean_born_charges_e": {"B": 1.86, "H": 0.24, "N": -2.08}}, "notes_on_the_results": {"remarks": ["1 of the 6 melts ended with crystallites or stacked layers, and is left out."]}, "run_times": ["r²SCAN+rVV10 relaxation, perturbation theory with a field and Allen–Feldman sums in our DFT code, 5 runs (104 to 108 atoms): 308 to 403 s each on 16 vCPUs (AMD EPYC)."]}